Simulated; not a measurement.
{"formula": "La2Cu3ZnGa4", "space_group": "P-4m2", "property": "optical response and colour of a metal", "method": {"name": "r²SCAN", "program": "dft", "known_error": "In our tests on 21 metals, its reflectance near 633 nm missed the measured one by 4 percentage points in the median, but by 19 to 28 in copper, TiN and AuAl₂, and in an earlier test by 38 in VN."}, "notes": ["The spectrum is that of independent particles, without local fields or spin–orbit coupling. The free electrons' damping isn't calculated, but taken as 0.1 eV. The transitions between bands are smeared by 0.1 eV, and their lifetimes, which would smooth peaks and dips, are left out.", "A reflectance is a flat surface's at normal incidence, and the colour is that of its mirror reflection in daylight. They and ε are means over polarisations. The film is free-standing and has that mean ε, and the sunlight is AM1.5G. The sphere is far smaller than the wavelength, and a value for a range is a mean over photon energy.", "r²SCAN puts the filled d bands of Cu too high, so any transitions from them begin too low, in a true metal by some tenths of an eV. r²SCAN misplaces the f levels of La, so the transitions from or to them are unreliable.", "The lowest plasmon is taken as the first energy at which ε₁ rises through zero with an ε₂ under 2, or under 5 if that zero is sharp. The strongest peak of energy loss can lie far higher. Over 8 eV ε₁ often grazes zero, so the plasmon can be many eV wide, and another zero could have counted. Its energy hasn't been tested against measurement."], "structure": {"cell": {"a": 4.264, "c": 10.222}, "sites": [["La", "2g", 0, 0.5, 0.25], ["Cu", "1a", 0, 0, 0], ["Cu", "2g", 0, 0.5, 0.6265], ["Zn", "1b", 0.5, 0.5, 0], ["Ga", "1c", 0.5, 0.5, 0.5], ["Ga", "1d", 0, 0, 0.5], ["Ga", "2g", 0, 0.5, 0.8667]], "relaxed_in": "r²SCAN", "starting_structure": "a calculated one from the Alexandria database"}, "values": {"unscreened_plasma_energy_of_free_electrons_eV": 4.89, "least_unscreened_plasma_energy_over_polarisations_eV": 4.21, "polarisation_of_plasmon_and_onset": "across c", "lowest_plasmon_eV": 13.3, "interband_onset_eV": null, "reflectance_percent": {"450 nm": 49, "550 nm": 52, "633 nm": 52, "650 nm": 54}, "permittivity_at_633_nm": {"ε1": -3.1, "ε2": 14}, "interband_ε2": {"0.5 eV": 56, "0.75 eV": 39, "1 eV": 28, "1.25 eV": 20, "1.5 eV": 18, "2 eV": 14, "3 eV": 9.7, "5 eV": 8.5}, "plasmonic_quality_−ε1/ε2_at_633_nm": 0.22, "colour_CIELAB": {"L*": 77, "a*": 0, "b*": 2, "C*": 2}, "sunlight_absorbed_by_an_opaque_piece_percent": 38, "daylight_through_a_10_nm_film_percent": 30, "width_of_hyperbolic_range_eV": 0.0, "absorption_of_a_small_sphere_in_water_um2_per_um3": {"400 to 700 nm": 20, "700 to 1350 nm": 6.2}, "mean_interband_ε2_from_800_to_2500_nm": 30}, "ground_state": {"method": "r²SCAN", "program": "dft", "energy_above_hull_meV_per_atom": 13, "magnetic_order": "none"}, "notes_on_the_results": {"notes": ["The free electrons' plasma energy is 4.89 eV (5.2 across c and 4.2 along c). The plasmon is given for light polarised across c, where the crystal conducts best. That polarisation's ε₁ first rises through zero at 3.43 eV, but with an ε₂ of 8.2 that is too damped to count as a plasmon. The lowest zero that is sharp, or has little loss, is the plasmon at 13.30 eV.", "For light polarised across c, the ε₂ of the transitions between bands is already over 1 at 0.3 eV, the lowest energy that is looked at, so no onset is given. A clear window, in which it stays under 1 just above the plasmon, is looked for only where the plasmon lies under 5 eV.", "At 633 nm, depending on the polarisation, it reflects 55% across c and 47% along c, a contrast of 8 points.", "The absorption of a small sphere of it in water has no strong, clear peak between 0.5 and 5 eV, but rises to 61 μm² per μm³ by 5 eV. The sphere's plasmon needs ε₁ near −3.5 and a small ε₂.", "From 2.19 eV to 3.43 eV, ε₁ is negative for one polarisation and positive for another, and that is the widest of several such stretches. But to count as hyperbolic it has to be larger in size than ε₂ in both, and no such range is 0.05 eV wide. Within that stretch it comes nearest at 3.04 eV, where ε is −3.0 + 8.8i across c and 2.4 + 12i along c."]}, "run_times": {"this_property": ["r²SCAN single point with independent-particle optics (10 atoms, 294 k-points, 147-point k-mesh for the optics, 153 bands, k·p interpolation between the k-points): 88 s on 4 vCPUs (AMD EPYC)."]}}